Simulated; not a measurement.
{"material": "amorphous SiO₂/largely crystalline HfO₂ with an oxide layer of 50% Ra and 50% Yb", "family": "dipole layers between amorphous silica and largely crystalline hafnia", "design": {"dopant": "Yb", "codopant": "Ra", "share": 50}, "added_cations_1e14_per_cm2": {"Ra": 3.63, "Yb": 3.63}, "method": "Learned potentials made this structure. NEP89 quenched the two films, and PET-MAD relaxed them, and then, with every mass set to 25 u, melted the middle of the stack at 5000 K, held it at 3200 K for 4.5 ps, cooled it to 1400 K in 9 ps and then to 100 K, and relaxed it. r²SCAN in VASP at 420 eV (PAW, Γ point, dipole correction) then relaxed it for up to 12 steps, towards 0.12 eV/Å. Atoms tagged 0 stayed where the potentials put them, and those tagged 2 moved as one body. A threshold shift is the vacuum step of a blank, which is the same stack with a layer of HfO₂, less this stack's. The learned potential is poor for open 4f shells, so it melted Lu in place of Yb, and only the DFT relaxation tells the two apart. There Yb is trivalent, with its 4f electrons held in the core, so their levels are left out of the gap. Our DFT code has no PAW file of Eu, Gd or Yb with 4f in the core, so VASP calculated these cells. The undoped ones are our DFT code's.", "check_against_measurements": "This method missed its check: for six elements, differences between mean shifts were 0.32 V off, where 0.25 was allowed and predicting no change gives 0.44. That supports a large change's direction, and not its size. The other quantities are unchecked. No measured shift was compared for Ra. No measured shift was compared for Yb.", "limits": "There is no silicon channel, gate metal or fixed charge, and the layer was put at the interface by hand. The potentials have no explicit long-range electrostatics. PET-MAD's energies favour large dipoles more than r²SCAN's do, so it probably exaggerates differences between layers. The slab's free faces can set its gap. The melt's height is fixed by an assumed volume for each oxide, which the added thickness mostly repeats.", "note": "This is one small glass. Its step scatters from glass to glass by 0.6 to 1.2 V, depending on the layer, so only the mean of many is a prediction. A state's shares are of its weight inside VASP's PAW spheres, and another division would give other shares.", "zero_of_the_shifts": "The blank only adds HfO₂ to HfO₂, which should shift nothing, yet its vacuum step lies 0.26 ± 0.05 V from that of the stack with no layer, for an unknown cause. So the zero of these shifts is unsure by about that much, and those from the blank were mostly more negative than the measured ones.", "threshold_shift_of_all_cells_V": {"mean": -0.791, "standard_error": 0.085, "cells": 128, "mean_from_the_stack_with_no_layer": -0.526}, "r2SCAN": {"vacuum_step_hafnia_less_silica_eV": -0.932, "slab_gap_eV": 4.161, "highest_filled_state_shares": {"O": 0.86, "Si": 0.0, "Hf": 0.05, "Yb": 0.01, "Ra": 0.08}, "lowest_empty_state_shares": {"O": 0.33, "Si": 0.08, "Hf": 0.17, "Yb": 0.38, "Ra": 0.04}, "threshold_shift_V": -0.708, "largest_force_left_eV_per_angstrom": 0.212, "dopants": {"Ra": {"effective_coordination_number": 6.05, "oxygen_bond_angstrom": 2.825, "share_of_its_oxygens_on_Si": 0.09, "share_of_its_oxygens_on_Hf": 0.95}, "Yb": {"effective_coordination_number": 4.38, "oxygen_bond_angstrom": 2.155, "share_of_its_oxygens_on_Si": 0.47, "share_of_its_oxygens_on_Hf": 0.47}}, "Si_O_Si_bridges": 44, "oxygens_on_one_Si": 8, "O_O_bonds": 0}, "HSE06_on_that_structure": {"slab_gap_eV": 5.128}, "structure_from_the_learned_potentials": {"cell_angstrom": [10.5, 10.5, 30.0], "elements": "O O Si O Si O Si O O O O Si O Si O O Si O O O O O O Si O O O O Si O O O Si Si Si O O Si O O Si O Si O O Si Si O O Si O Si Si O Si Si O O O O O O O O O O O Si O O Si Si O O Hf Hf O O O Hf Hf O O O O Hf Hf O Hf O Hf Hf O O O O O O O Hf Hf O O O O O O O O O Hf Hf O O O Hf Hf O O Hf O Hf O O O O Hf O Hf Hf O Hf Hf O O O O O Hf O Hf O O O O Yb Ra O O O O O Yb O O Ra O Yb O Yb Ra Ra", "tags": "000011001110110101010000001100001000010110110011101011110100011001001010111221221112122122212111212211112111122112121222212221112221122212121221111111111111111111", "positions_angstrom": [[2.664, 7.051, 7.658], [5.564, 3.476, 8.13], [6.219, 0.589, 7.16], [2.446, 10.055, 9.07], [4.135, 4.376, 11.915], [6.661, 10.424, 10.383], [6.163, 3.412, 6.629], [1.375, 8.033, 5.625], [9.468, 1.176, 12.97], [5.229, 8.494, 11.591], [0.687, 0.35, 10.418], [8.824, 4.387, 7.447], [4.808, 5.844, 12.051], [6.479, 3.452, 13.897], [7.292, 1.156, 8.272], [2.517, 4.472, 12.095], [5.41, 6.345, 6.136], [3.709, 7.176, 9.973], [6.736, 7.254, 5.826], [9.095, 10.068, 9.41], [0.376, 8.959, 7.877], [8.032, 5.595, 8.127], [9.531, 3.603, 8.687], [0.558, 3.048, 8.709], [3.46, 4.846, 8.708], [6.916, 9.828, 6.425], [4.936, 3.566, 13.136], [8.448, 1.892, 10.666], [0.179, 8.973, 6.278], [4.008, 6.889, 5.442], [3.392, 2.081, 8.73], [5.607, 4.732, 5.812], [1.018, 4.29, 11.457], [7.649, 8.38, 6.617], [3.836, 6.4, 8.585], [9.908, 4.815, 6.307], [5.872, 1.86, 6.162], [8.154, 8.188, 13.17], [5.21, 6.528, 7.734], [0.659, 8.323, 10.343], [8.922, 2.461, 12.13], [7.77, 8.082, 8.227], [5.872, 6.957, 11.596], [9.03, 6.827, 10.114], [9.162, 8.438, 5.979], [3.307, 0.58, 8.107], [7.764, 6.782, 9.15], [2.564, 2.021, 13.097], [0.559, 5.84, 11.324], [0.934, 4.253, 6.201], [10.276, 3.446, 12.161], [4.21, 3.451, 8.993], [7.936, 0.662, 9.682], [7.673, 3.261, 12.804], [0.212, 9.711, 9.357], [6.111, 9.888, 11.782], [0.987, 2.714, 5.579], [4.549, 3.538, 10.598], [1.383, 4.032, 7.73], [1.86, 5.415, 5.568], [4.829, 0.07, 7.856], [1.215, 3.314, 10.162], [6.502, 6.607, 10.151], [2.594, 0.757, 6.652], [7.766, 3.491, 6.648], [6.706, 4.713, 14.863], [0.278, 0.039, 5.772], [2.464, 6.873, 6.038], [2.042, 9.588, 12.794], [0.528, 1.597, 7.961], [10.214, 7.197, 11.083], [1.073, 1.298, 6.431], [7.291, 8.941, 19.381], [8.549, 8.55, 14.675], [9.334, 5.114, 20.299], [2.49, 8.667, 24.138], [1.02, 8.67, 22.744], [2.243, 9.016, 17.33], [8.991, 8.678, 22.537], [2.492, 1.665, 24.137], [9.013, 8.539, 20.358], [0.426, 10.286, 15.918], [2.573, 5.464, 19.487], [1.345, 10.418, 24.558], [5.642, 5.028, 19.021], [2.492, 5.163, 24.135], [10.408, 3.416, 23.022], [2.191, 0.52, 19.362], [7.745, 5.168, 24.122], [3.79, 6.915, 24.508], [5.154, 6.917, 23.032], [9.235, 1.794, 20.402], [3.788, 10.416, 24.513], [7.614, 1.468, 19.229], [4.699, 1.937, 18.765], [7.931, 0.415, 16.628], [8.991, 1.667, 22.54], [5.009, 6.918, 20.871], [1.023, 5.165, 22.739], [5.152, 10.417, 23.034], [4.152, 5.169, 20.45], [9.582, 7.837, 12.434], [4.102, 5.241, 16.616], [4.502, 7.811, 18.312], [3.737, 8.671, 22.552], [6.854, 6.702, 17.285], [10.352, 6.965, 20.871], [4.797, 10.421, 20.869], [3.574, 7.885, 15.177], [6.267, 8.668, 22.738], [5.156, 3.416, 23.031], [6.014, 5.032, 16.726], [4.814, 3.276, 20.901], [6.269, 1.665, 22.745], [10.439, 3.368, 20.884], [10.41, 6.917, 23.02], [8.594, 2.128, 17.265], [9.042, 6.92, 24.49], [6.599, 10.415, 24.556], [7.744, 8.668, 24.123], [8.995, 5.169, 22.537], [6.26, 7.253, 19.189], [1.344, 3.417, 24.558], [9.04, 10.42, 24.5], [3.741, 1.664, 22.551], [7.903, 3.618, 20.512], [0.826, 10.29, 17.944], [10.182, 1.579, 18.49], [7.746, 1.666, 24.128], [10.406, 10.42, 23.025], [3.789, 3.412, 24.507], [4.276, 1.512, 13.794], [6.337, 3.049, 19.39], [6.269, 5.168, 22.737], [6.6, 3.42, 24.553], [1.347, 6.914, 24.553], [1.411, 6.263, 16.744], [9.039, 3.419, 24.493], [3.189, 7.079, 16.853], [3.741, 5.163, 22.551], [3.699, 1.363, 20.389], [1.023, 1.668, 22.743], [6.601, 6.919, 24.551], [10.21, 8.858, 18.71], [9.906, 10.41, 20.88], [9.108, 0.285, 14.911], [9.467, 7.06, 16.707], [7.071, 7.044, 12.72], [3.708, 0.486, 15.352], [7.972, 6.623, 20.115], [6.927, 3.359, 17.444], [6.119, 2.089, 14.673], [2.311, 9.495, 14.961], [9.689, 4.743, 18.409], [7.422, 9.593, 12.69], [1.567, 3.88, 17.596], [9.561, 2.311, 15.651], [1.04, 0.886, 12.32], [5.02, 0.372, 12.385], [2.826, 8.869, 10.796], [5.485, 10.297, 17.337], [2.482, 8.258, 20.215]]}, "structure_after_r2SCAN": {"cell_angstrom": [10.5, 10.5, 30.0], "elements": "O O Si O Si O Si O O O O Si O Si O O Si O O O O O O Si O O O O Si O O O Si Si Si O O Si O O Si O Si O O Si Si O O Si O Si Si O Si Si O O O O O O O O O O O Si O O Si Si O O Hf Hf O O O Hf Hf O O O O Hf Hf O Hf O Hf Hf O O O O O O O Hf Hf O O O O O O O O O Hf Hf O O O Hf Hf O O Hf O Hf O O O O Hf O Hf Hf O Hf Hf O O O O O Hf O Hf O O O O Yb Ra O O O O O Yb O O Ra O Yb O Yb Ra Ra", "tags": "000011001110110101010000001100001000010110110011101011110100011001001010111221221112122122212111212211112111122112121222212221112221122212121221111111111111111111", "positions_angstrom": [[2.664, 7.051, 7.658], [5.564, 3.476, 8.13], [6.219, 0.589, 7.16], [2.446, 10.055, 9.07], [4.16, 4.194, 11.964], [6.852, 10.269, 10.426], [6.163, 3.412, 6.629], [1.375, 8.033, 5.625], [9.446, 1.057, 12.956], [5.37, 8.286, 11.594], [0.793, 0.326, 10.533], [8.824, 4.387, 7.447], [4.871, 5.655, 12.038], [6.447, 3.09, 13.838], [7.292, 1.156, 8.272], [2.537, 4.283, 12.15], [5.41, 6.345, 6.136], [3.734, 7.178, 9.973], [6.736, 7.254, 5.826], [9.252, 10.122, 9.367], [0.376, 8.959, 7.877], [8.032, 5.595, 8.127], [9.531, 3.603, 8.687], [0.558, 3.048, 8.709], [3.46, 4.846, 8.708], [6.916, 9.828, 6.425], [4.933, 3.296, 13.107], [8.492, 1.868, 10.627], [0.179, 8.973, 6.278], [4.008, 6.889, 5.442], [3.392, 2.081, 8.73], [5.607, 4.732, 5.812], [1.039, 4.22, 11.49], [7.649, 8.38, 6.617], [3.836, 6.4, 8.585], [9.908, 4.815, 6.307], [5.872, 1.86, 6.162], [8.204, 7.957, 13.168], [5.21, 6.528, 7.734], [0.798, 8.3, 10.331], [8.951, 2.36, 12.12], [7.77, 8.082, 8.227], [5.956, 6.744, 11.594], [9.17, 6.825, 10.015], [9.162, 8.438, 5.979], [3.307, 0.58, 8.107], [7.835, 6.778, 9.149], [2.542, 1.8, 13.453], [0.616, 5.792, 11.373], [0.934, 4.253, 6.201], [10.307, 3.356, 12.191], [4.21, 3.451, 8.993], [8.023, 0.622, 9.651], [7.69, 3.143, 12.785], [0.386, 9.733, 9.369], [6.184, 9.711, 11.769], [0.987, 2.714, 5.579], [4.546, 3.452, 10.585], [1.383, 4.032, 7.73], [1.86, 5.415, 5.568], [4.829, 0.07, 7.856], [1.214, 3.307, 10.153], [6.6, 6.479, 10.142], [2.594, 0.757, 6.652], [7.766, 3.491, 6.648], [6.601, 4.175, 15.009], [0.278, 0.039, 5.772], [2.464, 6.873, 6.038], [2.062, 9.417, 12.808], [0.528, 1.597, 7.961], [10.326, 7.174, 11.031], [1.073, 1.298, 6.431], [6.651, 7.891, 19.419], [8.593, 8.109, 14.691], [8.628, 3.936, 20.144], [1.786, 7.47, 23.954], [0.316, 7.473, 22.561], [1.642, 8.065, 17.069], [8.286, 7.481, 22.354], [1.788, 0.468, 23.954], [8.44, 7.38, 20.14], [0.298, 9.971, 15.816], [1.92, 4.192, 19.287], [0.64, 9.221, 24.375], [4.954, 3.943, 18.844], [1.787, 3.966, 23.952], [9.704, 2.219, 22.839], [1.53, -0.628, 19.254], [7.041, 3.972, 23.938], [3.085, 5.719, 24.324], [4.45, 5.721, 22.848], [8.557, 0.615, 20.233], [3.084, 9.219, 24.329], [6.996, 0.415, 18.982], [4.132, 0.705, 18.587], [7.66, -0.093, 16.384], [8.287, 0.471, 22.356], [4.285, 5.748, 20.732], [0.319, 3.969, 22.556], [4.448, 9.22, 22.851], [3.469, 3.985, 20.272], [9.614, 7.828, 12.336], [3.647, 4.392, 16.261], [3.882, 6.724, 18.158], [3.032, 7.474, 22.368], [6.324, 5.839, 17.311], [9.696, 5.76, 20.688], [4.112, 9.216, 20.709], [3.146, 7.172, 14.974], [5.562, 7.472, 22.555], [4.451, 2.22, 22.848], [5.497, 4.19, 16.723], [4.145, 2.097, 20.703], [5.564, 0.469, 22.562], [9.698, 2.211, 20.753], [9.706, 5.721, 22.837], [8.226, 1.599, 17.267], [8.337, 5.724, 24.306], [5.894, 9.218, 24.373], [7.039, 7.472, 23.94], [8.29, 3.972, 22.353], [5.579, 6.243, 19.176], [0.64, 2.221, 24.375], [8.336, 9.223, 24.317], [3.036, 0.467, 22.368], [7.186, 2.489, 20.337], [0.235, 9.323, 17.793], [9.608, 0.548, 18.426], [7.042, 0.469, 23.944], [9.702, 9.223, 22.841], [3.084, 2.216, 24.324], [4.274, 1.037, 13.819], [5.662, 1.932, 19.156], [5.564, 3.972, 22.554], [5.895, 2.224, 24.369], [0.643, 5.718, 24.37], [0.938, 5.299, 16.451], [8.335, 2.222, 24.31], [2.655, 6.215, 16.559], [3.036, 3.966, 22.368], [3.09, 0.188, 20.192], [0.318, 0.472, 22.559], [5.896, 5.722, 24.368], [9.564, 7.815, 18.46], [9.243, 9.239, 20.724], [8.94, -0.058, 14.822], [8.933, 5.876, 16.366], [7.178, 6.782, 12.692], [3.815, -0.23, 15.201], [7.325, 5.485, 19.922], [6.284, 2.386, 17.28], [6.16, 1.598, 14.382], [2.164, 8.976, 14.976], [8.9, 3.441, 18.235], [7.411, 9.396, 12.818], [1.196, 2.829, 17.021], [9.288, 1.924, 15.714], [1.044, 0.744, 12.488], [4.907, 0.113, 12.17], [2.956, 8.885, 10.871], [5.485, 9.242, 17.209], [1.804, 7.106, 20.017]]}, "run_times": ["melt and quench of 2 cells with the learned potential PET-MAD, 64 runs (162 atoms): 2,057 to 6,083 s each on 4 vCPUs (AMD EPYC, Intel Xeon).", "r²SCAN relaxation in VASP, 128 runs (162 atoms): 1,213 to 7,098 s each on 16 vCPUs (AMD EPYC, Intel Xeon).", "HSE06 single point in VASP, 4 runs (162 atoms): 1,849 to 2,240 s each on 16 vCPUs (AMD EPYC, Intel Xeon)."]}